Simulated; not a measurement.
{"formula": "Lu2FeB6", "space_group": "Pbam", "property": "electric field gradients and quadrupole couplings", "method": {"name": "r²SCAN", "program": "dft", "known_error": "In our tests on 74 crystals, 83 quadrupole couplings of various elements lay typically 10% from the measured ones, and within 25% four times in five, though small ones can be far off."}, "notes": ["The gradients are for atoms at rest. Vzz is the tensor's principal value of largest size. A coupling is the size of eQVzz/h, for the isotope's tabulated quadrupole moment Q (Stone, IAEA, INDC(NDS)-0833, 2021). A site's number counts its element's sites in the structure's order.", "Spin–orbit coupling is left out, which can move the gradients at and beside Lu. In our tests it moved some heavy elements' by next to nothing, and Bi's in Bi₂Se₃ by over half."], "caution": "Some of these results are doubtful; see the notes after them.", "structure": {"cell": {"a": 8.943, "b": 11.285, "c": 3.447}, "sites": [["Lu", "4g", 0.0569, 0.129, 0], ["Lu", "4g", 0.1774, 0.4148, 0], ["Fe", "4g", 0.1385, 0.6796, 0], ["B", "4h", 0.0159, 0.2882, 0.5], ["B", "4h", 0.0538, 0.5674, 0.5], ["B", "4h", 0.1073, 0.9706, 0.5], ["B", "4h", 0.1318, 0.8146, 0.5], ["B", "4h", 0.2094, 0.2345, 0.5], ["B", "4h", 0.2528, 0.0813, 0.5]], "relaxed_in": "r²SCAN", "starting_structure": "a measured one from the Crystallography Open Database"}, "values": {"sites": {"Lu1": {"Vzz_1e21_V_per_m2": 3.08, "asymmetry": 0.95, "isotope": "175Lu", "quadrupole_coupling_size_MHz": 260, "highest_NQR_line_MHz": 50.4}, "Lu2": {"Vzz_1e21_V_per_m2": -7.07, "asymmetry": 0.22, "isotope": "175Lu", "quadrupole_coupling_size_MHz": 597, "highest_NQR_line_MHz": 127}, "Fe": {"Vzz_1e21_V_per_m2": 4.65, "asymmetry": 0.84}, "B1": {"Vzz_1e21_V_per_m2": 0.51, "asymmetry": 0.53, "Vzz_axis": "along c", "isotope": "11B", "quadrupole_coupling_size_MHz": 0.503, "highest_NQR_line_MHz": 0.263}, "B2": {"Vzz_1e21_V_per_m2": 0.86, "asymmetry": 0.25, "Vzz_axis": "along c", "isotope": "11B", "quadrupole_coupling_size_MHz": 0.84, "highest_NQR_line_MHz": 0.424}, "B3": {"Vzz_1e21_V_per_m2": 0.74, "asymmetry": 0.15, "Vzz_axis": "at 66° to its shortest bond (to B)", "isotope": "11B", "quadrupole_coupling_size_MHz": 0.726, "highest_NQR_line_MHz": 0.364}, "B4": {"Vzz_1e21_V_per_m2": 1.0, "asymmetry": 0.63, "Vzz_axis": "along c", "isotope": "11B", "quadrupole_coupling_size_MHz": 0.981, "highest_NQR_line_MHz": 0.521}, "B5": {"Vzz_1e21_V_per_m2": -0.76, "asymmetry": 1.0, "isotope": "11B", "quadrupole_coupling_size_MHz": 0.75, "highest_NQR_line_MHz": 0.433}, "B6": {"Vzz_1e21_V_per_m2": 0.66, "asymmetry": 0.48, "Vzz_axis": "along c", "isotope": "11B", "quadrupole_coupling_size_MHz": 0.65, "highest_NQR_line_MHz": 0.337}}}, "ground_state": {"method": "r²SCAN", "program": "dft", "energy_above_hull_meV_per_atom": 0, "magnetic_order": "none"}, "notes_on_the_results": {"notes": ["By Löwdin's projections, B2's p orbital along the axis of Vzz holds 0.85 electrons, and the two across it 0.87 each on average; B4's p orbital along the axis of Vzz holds 0.84 electrons, and the two across it 0.88 each on average; B5's p orbital along the axis of Vzz holds 0.89 electrons, and the two across it 0.85 each on average. These counts move charge from anions to cations, so they compare only between sites with like neighbours, and to about 0.03 electron. In our tests an imbalance of under 0.2 electron followed the gradient poorly.", "At Lu1, Lu2 and Fe, a coarser mesh of k-points may change the gradient by up to a quarter, or by 0.04 × 10²¹ V/m² where it is small.", "Where the asymmetry is near 1, Vzz's sign and axis say little."]}, "run_times": {"this_property": ["r²SCAN single point with electric field gradients, 2 runs (36 atoms): 31 s (162 k-points) and 51 s (320 k-points) on 16 vCPUs (Intel Xeon).", "r²SCAN single point (36 atoms, 240 k-points): 78 s on 16 vCPUs (Intel Xeon).", "Together these used 43 vCPU-minutes."]}}